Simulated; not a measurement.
{"formula": "Hf3N4", "space_group": "R-3m", "property": "infrared spectrum", "method": {"name": "r²SCAN, from the harmonic vibrations at Γ and the Born charges", "program": "dft", "known_error": "In our tests of r²SCAN on 200 measured infrared and Raman lines of 41 crystals, half of the frequencies were within 1.6% and nine in ten within 7%, soft ones worst, but no intensity was compared with a measurement."}, "notes": ["By symmetry, the optical modes are 3A1g + 3Eg, seen in Raman spectra alone; and 3A2u + 3Eu, seen in infrared spectra alone.", "Only a few kinds of bond are examined in naming a mode's motion, so it may also stretch others.", "The lines are at their harmonic, transverse frequencies. Stability away from Γ wasn't calculated. Intensities are areas, averaged over directions and for a mole of the formula as it's written. A relative one has the largest as 100, and is null where symmetry forbids the line. Brackets give the direction of the field that is absorbed. Only the main shares of the kinetic energy are given.", "The values leave out spin–orbit coupling.", "The remaining notes are on the crystal's structure and ground state.", "The gap in r²SCAN is typically 20 to 30% too narrow, by our tests."], "caution": "The crystal's structure or ground state is in some doubt; see the notes after the results.", "structure": {"cell": {"a": 3.395, "c": 25.241}, "sites": [["Hf", "3a", 0, 0, 0], ["Hf", "6c", 0, 0, 0.2219], ["N", "6c", 0, 0, 0.1322], ["N", "6c", 0, 0, 0.3781]], "relaxed_in": "r²SCAN", "starting_structure": "a calculated one from the Alexandria database"}, "values": {"infrared_active_lines": 6, "strongest_line_cm-1": 199, "its_intensity_km_per_mol": 6703, "total_intensity_km_per_mol": 13958, "highest_polar_longitudinal_frequency_cm-1": 785, "lines": [{"frequency_cm-1": 58, "symmetry": "Eu (⊥ c)", "relative_intensity": 2, "raman_active": false, "kinetic_energy": "Hf 98%"}, {"frequency_cm-1": 111, "symmetry": "Eg", "relative_intensity": null, "raman_active": true, "kinetic_energy": "Hf 97%"}, {"frequency_cm-1": 159, "symmetry": "A2u (∥ c)", "relative_intensity": 0, "raman_active": false, "kinetic_energy": "Hf 95%"}, {"frequency_cm-1": 171, "symmetry": "A1g", "relative_intensity": null, "raman_active": true, "kinetic_energy": "Hf 98%"}, {"frequency_cm-1": 199, "symmetry": "Eu (⊥ c)", "relative_intensity": 100, "raman_active": false, "kinetic_energy": "N 94%", "motion": "stretches Hf–N"}, {"frequency_cm-1": 267, "symmetry": "A2u (∥ c)", "relative_intensity": 51, "raman_active": false, "kinetic_energy": "N 90%", "motion": "stretches Hf–N"}, {"frequency_cm-1": 435, "symmetry": "Eg", "relative_intensity": null, "raman_active": true, "kinetic_energy": "N 100%", "motion": "stretches Hf–N"}, {"frequency_cm-1": 585, "symmetry": "A1g", "relative_intensity": null, "raman_active": true, "kinetic_energy": "N 98%"}, {"frequency_cm-1": 610, "symmetry": "A2u (∥ c)", "relative_intensity": 0, "raman_active": false, "kinetic_energy": "N 95%", "motion": "stretches Hf–N"}, {"frequency_cm-1": 619, "symmetry": "A1g", "relative_intensity": null, "raman_active": true, "kinetic_energy": "N 100%"}, {"frequency_cm-1": 646, "symmetry": "Eu (⊥ c)", "relative_intensity": 55, "raman_active": false, "kinetic_energy": "N 94%", "motion": "stretches Hf–N"}, {"frequency_cm-1": 722, "symmetry": "Eg", "relative_intensity": null, "raman_active": true, "kinetic_energy": "N 97%", "motion": "stretches Hf–N"}]}, "ground_state": {"method": "r²SCAN", "program": "dft", "energy_above_hull_meV_per_atom": 79, "magnetic_order": "none"}, "notes_on_the_results": {"notes": ["The Born charges, as means over directions and each element's atoms, are 5.15 for Hf and −3.87 for N. A line's dipole needn't follow from the mean Born charges, since their principal values run from 4.28 to 6.24 for Hf.", "The remaining notes are on the crystal's structure and ground state.", "The crystal lies 79 meV per atom above another structure of this formula, one from OQMD in space group C2/m."]}, "run_times": {"this_property": ["r²SCAN DFPT Γ-point phonons, permittivity and Born charges with their ground state (7 atoms, 256 k-points, further k-points of its own for the field's response): 28 s on 16 vCPUs (Intel Xeon)."]}}